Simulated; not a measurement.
{"film": "amorphous GeSe₂", "guest": "Ca", "charge": "0", "method": "Plane-wave PAW DFT in our DFT code, at Γ, in fixed periodic cells with one added atom of the guest. Many starts were proposed by a learned potential, and r²SCAN found every structure here, with a cutoff of 330 eV, coarse grids and a held total spin. Energies are single points at those structures, with a free spin and the program's search for lower electronic states, in r²SCAN, r²SCAN+rVV10 and PBEsol at 570 eV, and in HSE06 and DD-PBE0 at 510 eV. (The cutoffs are smooth, and the program's warnings quote their upper ends, 10% higher.) Another method may prefer another site, spin or path than r²SCAN's. DD-PBE0 is PBE0 with 1/ε∞ of exact exchange, here 0.18. A full shell with a wide gap was tested for a magnetic state only in r²SCAN. There is no spin–orbit coupling, and no thermal or zero-point term. A cell's highest filled and lowest empty Kohn–Sham levels are given where they lie at the guest, shifted for its images, which can put them outside the gap.", "cells": "The film is modelled by 6 periodic cells, with no surface, which were chosen from 10 for a low energy and a wide gap. First a learned NEP potential quenched them from the melt at a median rate of about 0.5 K/ps under 0.3 GPa, and the learned PET-MAD-S 1.6 annealed those. r²SCAN, in an earlier build of our DFT code, then aged each by keeping whichever of over 100 local disturbances lowered it, and r²SCAN+rVV10 relaxed it to zero stress. This record uses 3 of them. ", "check_against_measurements": "This film and charge haven't been checked. In the method's main check, which it missed, singly charged ions' barriers in SiO₂ and As₂Se₃ were about a quarter too low. Six looser comparisons were from 56% too low to 31% too high, and four disputed or doubtful measurements were missed by factors of 2 to 9.", "known_errors": "Cells' barriers scatter by a median 21% of their mean. A missed chain leaves a barrier too high, and a missed site too low. Searched twice as hard from another seed, 11 barriers under 2.8 eV moved by a mean of 7% (37% at worst). Higher ones are usually too high: 11 moved by a mean of 12% (39% at worst), mostly downwards. The RPA, at r²SCAN's structures, differed from 113 full shells' barriers by a mean of 4%, and VASP's r²SCAN from 14 barriers by 1%. In cells four times as large, 9 barriers at charge +1 moved by a mean of 1.4%, and 3 other saddles weren't found again. Real films have rarer and deeper traps, and other defects, than a few small cells do.", "film_alone": {"atoms_in_a_cell": {"Ge": 34, "Se": 68}, "density_g_per_cm3": 4.15, "r²SCAN_permittivity_at_Γ_as_a_median_of_three_cells": {"static": 7.86, "optical": 5.7}, "flaws_summed_over_these_cells": {"Ge with 2 bonds": 5, "Ge with 3 bonds": 3, "Se with 3 bonds": 4, "Se with 1 bonds": 1}}, "definitions": "A cell's barrier is the highest top on the lowest chain of hops found that takes the guest from its lowest site to a site at least 10 Å away, and counts from the lowest site. The search, in r²SCAN, pulled the guest from the low sites in many directions, ran elastic bands between some of them, converged the saddles that mattered, and relaxed to both sides of each. The other methods were run only at the first site and r²SCAN's one or two highest tops, so they can miss their own highest. It's that atom's own barrier, with no field and no other defect. The charge is the whole cell's, and the barrier has no correction for its images. The film's strain energy is that of its atoms as they stand, with the guest taken away, over the untouched film. Its lasting change compares the last site with the first, each emptied and relaxed. Two of the film's atoms count as bonded up to 0.33 Å over their covalent radii's sum, unless both are Si, Ge, B or P and they share two or more N, O or C neighbours. A bond is listed as broken or made only if their distance also changes by over 0.5 Å, and a metal's contacts with metals, Si or Ge aren't listed.", "this_charge's_mean_energy_over_the_stablest_at_mid-gap_eV": {"r²SCAN": 0.0, "HSE06": 0.0}, "mean_barrier_eV": {"r²SCAN": 1.56, "r²SCAN+rVV10": 1.56, "PBEsol": 1.49, "HSE06": 1.64, "DD-PBE0": 1.57}, "methods_spread_percent_of_r²SCAN's": 10, "methods_agree_on_the_cells'_order": true, "rates": {"about": "log₁₀ of the rate a second of such a move, from each method's mean barrier, with an assumed prefactor of 10¹³ a second, no field, and the film and the charge unchanged. An error of 0.2 eV is 1.5 powers of ten at 400 °C.", "100 °C": {"r²SCAN": -8.1, "r²SCAN+rVV10": -8.1, "PBEsol": -7.1, "HSE06": -9.1, "DD-PBE0": -8.2, "r²SCAN's_slowest_and_fastest_cells": [-11.3, -3.6]}, "400 °C": {"r²SCAN": 1.3, "r²SCAN+rVV10": 1.3, "PBEsol": 1.8, "HSE06": 0.7, "DD-PBE0": 1.2, "r²SCAN's_slowest_and_fastest_cells": [-0.5, 3.8]}}, "by_cell": {"cell 1": {"search": "111 pulls and 3 bands met 93 sites and 14 converged saddles, in 6,810 force calls, of which the last 3,757 gained little or nothing.", "barrier_eV": {"r²SCAN": 1.65, "r²SCAN+rVV10": 1.67, "PBEsol": 1.5, "HSE06": 1.68, "DD-PBE0": 1.65}, "r²SCAN": {"lowest_site": {"film's_bonds_changed": {"broken": {"Ge–Se": 2, "Se–Se": 1}, "made": {"Ge–Se": 1, "Se–Se": 1}}, "neighbours_Å": "Se 2.88, Se 2.88, Se 2.90, Se 3.04, Se 3.05, Se 3.13", "guest's_Bader_charge_e": 1.51, "cell's_moment_μB": 0, "film's_strain_energy_eV": 1.31, "atoms_within_3.6_Å_of_the_guest_xyz": "Se 2.48 -0.05 -1.47; Se 0.56 -2.80 0.38; Se 1.24 2.02 1.67; Se -0.57 -1.63 -2.51; Se -2.35 0.20 1.94; Se -2.19 1.84 -1.26; Ge 1.75 -2.50 -1.91"}, "highest_top": {"distance_from_the_lowest_site_Å": 3.9, "film's_bonds_changed_since_then": "none", "neighbours_Å": "Se 2.76, Se 2.79, Se 2.89, Se 3.17, Se 3.18, Ge 3.29, Se 3.35", "guest's_Bader_charge_e": 1.52, "cell's_moment_μB": 0, "film's_strain_energy_eV": 1.93, "atoms_within_3.6_Å_of_the_guest_xyz": "Se 2.59 0.63 -0.73; Se -1.96 -1.92 -0.51; Se -0.08 2.41 1.59; Se 0.57 -1.15 -2.89; Se -2.21 1.70 -1.53; Ge -2.28 2.24 0.77; Se -2.76 0.19 1.89"}, "hops": [{"top_eV": 1.65, "neighbours_at_the_top_Å": "Se 2.76, Se 2.79, Se 2.89, Se 3.17, Se 3.18, Ge 3.29, Se 3.35", "next_site_eV": 0.71, "neighbours_there_Å": "Se 2.99, Se 2.99, Se 3.04, Se 3.04, Se 3.16, Se 3.23, Se 3.44", "guest_moves_Å": 5.8, "film's_largest_move_Å": 0.7, "lesser_sites_passed": 2}, {"top_eV": 1.07, "neighbours_at_the_top_Å": "Se 2.88, Se 2.94, Se 2.96, Se 2.97, Se 3.38", "next_site_eV": 0.76, "neighbours_there_Å": "Se 2.95, Se 3.02, Se 3.02, Se 3.05, Se 3.10, Se 3.14, Se 3.26, Ge 3.38", "guest_moves_Å": 2.7, "film's_largest_move_Å": 0.6}, {"top_eV": 1.64, "neighbours_at_the_top_Å": "Se 2.82, Se 2.88, Se 3.00, Se 3.01, Se 3.35, Ge 3.38, Se 3.39", "next_site_eV": 1.34, "neighbours_there_Å": "Se 2.87, Se 2.88, Se 2.88, Se 3.04, Se 3.10, Se 3.21, Ge 3.26", "guest_moves_Å": 3.9, "film's_largest_move_Å": 0.6}, {"top_eV": 1.51, "neighbours_at_the_top_Å": "Se 2.91, Se 2.92, Se 2.92, Se 3.00, Se 3.34, Ge 3.35", "next_site_eV": 1.15, "neighbours_there_Å": "Se 3.09, Se 3.14, Se 3.20, Se 3.27, Se 3.33, Se 3.33, Se 3.40, Se 3.40, Ge 3.48", "guest_moves_Å": 2.8, "film's_largest_move_Å": 1.1}], "film's_bonds_changed_at_the_end": "none", "lasting_change_in_the_film_eV": 0.0}}, "cell 2": {"search": "108 pulls and 3 bands met 76 sites and 7 converged saddles, in 4,572 force calls, of which the last 3,714 gained little or nothing.", "barrier_eV": {"r²SCAN": 1.23, "r²SCAN+rVV10": 1.22, "PBEsol": 1.27, "HSE06": 1.32, "DD-PBE0": 1.28}, "r²SCAN": {"lowest_site": {"film's_bonds_changed": {"broken": {"Ge–Se": 1}}, "neighbours_Å": "Se 2.92, Se 2.95, Se 2.96, Se 2.98, Se 3.01, Se 3.06, Se 3.23, Ge 3.32, Ge 3.54", "guest's_Bader_charge_e": 1.5, "cell's_moment_μB": 0, "film's_strain_energy_eV": 1.59, "atoms_within_3.6_Å_of_the_guest_xyz": "Se 0.77 -2.81 -0.18; Se -1.44 -0.99 2.38; Se 2.08 -0.02 2.10; Se -0.06 2.81 0.97; Se 2.38 0.17 -1.83; Se -2.98 0.72 0.01; Se -0.57 1.94 -2.53; Ge -1.80 2.70 -0.67; Ge 1.71 2.66 -1.61"}, "highest_top": {"distance_from_the_lowest_site_Å": 5.7, "film's_bonds_changed_since_then": "none", "neighbours_Å": "Se 2.82, Se 2.90, Se 3.08, Se 3.15, Se 3.16", "guest's_Bader_charge_e": 1.56, "cell's_moment_μB": 0, "film's_strain_energy_eV": 1.69, "atoms_within_3.6_Å_of_the_guest_xyz": "Se 1.31 -1.65 -1.88; Se -1.86 2.19 0.38; Se 1.05 1.77 2.30; Se 0.33 1.73 -2.61; Se 0.96 -1.98 2.28"}, "hops": [{"top_eV": 0.77, "neighbours_at_the_top_Å": "Se 2.75, Se 2.75, Se 2.97, Ge 3.08, Se 3.36, Se 3.41", "next_site_eV": 0.44, "neighbours_there_Å": "Se 2.77, Se 2.91, Se 3.00, Se 3.11, Se 3.23, Se 3.30, Ge 3.36", "guest_moves_Å": 4.0, "film's_largest_move_Å": 0.6}, {"top_eV": 1.23, "neighbours_at_the_top_Å": "Se 2.82, Se 2.90, Se 3.08, Se 3.15, Se 3.16", "next_site_eV": 0.78, "neighbours_there_Å": "Se 2.96, Se 2.98, Se 3.01, Se 3.02, Se 3.07, Se 3.31", "guest_moves_Å": 3.5, "film's_largest_move_Å": 0.5}, {"top_eV": 1.14, "neighbours_at_the_top_Å": "Se 2.84, Se 2.87, Se 2.95, Se 3.02", "next_site_eV": 0.89, "neighbours_there_Å": "Se 2.84, Se 2.93, Se 3.03, Se 3.04, Se 3.15, Ge 3.31", "guest_moves_Å": 5.1, "film's_largest_move_Å": 0.6, "lesser_sites_passed": 2}], "film's_bonds_changed_at_the_end": "none", "lasting_change_in_the_film_eV": 0.0}}, "cell 3": {"search": "99 pulls and 2 bands met 99 sites and 14 converged saddles, in 6,865 force calls, of which the last 3,760 gained little or nothing.", "barrier_eV": {"r²SCAN": 1.8, "r²SCAN+rVV10": 1.8, "PBEsol": 1.69, "HSE06": 1.92, "DD-PBE0": 1.8}, "r²SCAN": {"lowest_site": {"film's_bonds_changed": {"broken": {"Se–Se": 1}}, "neighbours_Å": "Se 2.82, Se 2.86, Se 2.87, Se 2.99, Se 3.12, Se 3.37", "guest's_Bader_charge_e": 1.49, "cell's_moment_μB": 0, "highest_filled_level": {"share_on_the_guest": 0.01}, "film's_strain_energy_eV": 2.15, "atoms_within_3.6_Å_of_the_guest_xyz": "Se -1.10 0.05 2.60; Se 2.24 1.46 -1.04; Se -2.38 -1.08 -1.18; Se 1.36 -2.46 -1.03; Se -1.43 2.76 -0.25; Se 2.13 -0.40 2.58; Ge -0.92 -2.68 -1.84; Ge -1.65 2.18 2.10; Ge 3.35 0.77 0.79"}, "highest_top": {"distance_from_the_lowest_site_Å": 5.0, "film's_bonds_changed_since_then": {"broken": {"Ge–Se": 2}, "made": {"Ge–Se": 1, "Se–Se": 1}}, "neighbours_Å": "Se 2.73, Se 2.84, Se 2.86, Se 3.49", "guest's_Bader_charge_e": 1.54, "cell's_moment_μB": 0, "film's_strain_energy_eV": 2.6, "atoms_within_3.6_Å_of_the_guest_xyz": "Se 2.66 0.02 0.62; Se -2.27 1.04 -1.35; Se -0.32 -2.42 -1.50; Se -1.84 2.11 2.09"}, "hops": [{"top_eV": 1.57, "neighbours_at_the_top_Å": "Se 2.80, Se 2.98, Se 3.02, Se 3.08", "next_site_eV": 0.72, "neighbours_there_Å": "Se 2.81, Se 2.92, Se 3.02, Se 3.03, Se 3.12", "guest_moves_Å": 5.4, "film's_largest_move_Å": 2.4, "lesser_sites_passed": 2}, {"top_eV": 1.8, "neighbours_at_the_top_Å": "Se 2.73, Se 2.84, Se 2.86, Se 3.49", "next_site_eV": 0.95, "neighbours_there_Å": "Se 2.75, Se 2.89, Se 2.95, Se 2.97, Se 3.14", "guest_moves_Å": 4.4, "film's_largest_move_Å": 3.2, "lesser_sites_passed": 1}, {"top_eV": 1.73, "neighbours_at_the_top_Å": "Se 2.92, Se 2.95, Se 3.02, Se 3.02, Se 3.28, Ge 3.30", "next_site_eV": 1.11, "neighbours_there_Å": "Se 2.96, Se 3.00, Se 3.01, Se 3.03, Se 3.05, Ge 3.44", "guest_moves_Å": 5.0, "film's_largest_move_Å": 0.9, "lesser_sites_passed": 2}, {"top_eV": 1.78, "neighbours_at_the_top_Å": "Se 3.01, Se 3.10, Se 3.19, Se 3.23, Se 3.40, Se 3.43, Ge 3.48", "next_site_eV": 1.21, "neighbours_there_Å": "Se 2.83, Se 2.85, Se 2.98, Se 2.99, Se 3.13", "guest_moves_Å": 5.2, "film's_largest_move_Å": 0.6, "lesser_sites_passed": 1}], "film's_bonds_changed_at_the_end": {"broken": {"Ge–Se": 3}, "made": {"Ge–Se": 1, "Se–Se": 1}}, "lasting_change_in_the_film_eV": 0.56}}}, "doubts": ["Some of these results are doubtful; see the notes after them."], "notes_on_the_results": {"doubts": ["At the lowest site in cell 1, the guest binds to or undoes a flaw of the cell's own (Ge with 2 bonds, Se with 3 bonds), which may hold some of the charge, and may be rarer in a real film.", "At the lowest site in cell 2, the guest binds to or undoes a flaw of the cell's own (Ge with 3 bonds, Se with 3 bonds), which may hold some of the charge, and may be rarer in a real film.", "At the lowest site in cell 3, the guest binds to or undoes a flaw of the cell's own (Se with 1 bonds), which may hold some of the charge, and may be rarer in a real film.", "In cell 3 the guest leaves the film damaged, so a lower way probably exists, which may be a collective one."]}, "run_times": ["further relaxations at one charge, in r²SCAN at the searches' cutoff, in our DFT code, 3 runs (103 atoms): 123 to 131 s each on one H100.", "a stretch of the search for hops, in r²SCAN at the searches' cutoff, in our DFT code, 3 runs (103 atoms): 596 to 1,043 s each on one H100.", "single points in r²SCAN, with the search for lower states, in our DFT code, 10 runs (102 to 103 atoms): 367 to 3,286 s each on 8 vCPUs (AMD EPYC 9755).", "single points in r²SCAN, then r²SCAN+rVV10, then PBEsol, with the search for lower states, in our DFT code, 9 runs (103 atoms): 404 to 643 s each on 8 vCPUs (AMD EPYC 9755).", "single points in HSE06, then DD-PBE0, with the search for lower states, in our DFT code, 9 runs (103 atoms): 47 to 59 s each on one H100.", "relaxations of the film with the guest taken out, in r²SCAN at the searches' cutoff, in our DFT code, 3 runs (102 atoms): 805 to 1,157 s each on 4 vCPUs (AMD EPYC 9755)."]}